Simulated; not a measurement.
{"formula": "Rb2SrUS4", "space_group": "P2/m", "property": "effective masses", "method": {"name": "r²SCAN+rVV10 without spin–orbit coupling or phonons, as the bare bands' conductivity masses, averaged over each edge's carriers at 300 K", "program": "The DFT code and BoltzTraP2 26.3.1", "known_error": "We have no test on magnets or on f bands, whose masses depend strongly on the functional."}, "notes": ["A carrier's mass is the harmonic mean over directions.", "The distance to the next band is the least at one k-point, among the states within 0.1 eV of the edge.", "A density-of-states mass is that of one band with both spins which would hold as many carriers.", "The moments are held in their order, which a real crystal may have lost at 300 K. Another order, even of nearly the same energy, can halve or double a heavy mass.", "Values are capped at 50 mₑ. A heavier mass is only rough, and the interpolation's noise can make it far too light.", "In reality an actinide's 5f bands are much changed by spin–orbit coupling and by correlation, which are left out, so the figures for any edge that is made of them are only a rough guide.", "Coordinates of k are in the reciprocal axes of the conventional cell.", "The remaining notes are on the crystal's structure and ground state.", "A partly filled 5f shell has several states in r²SCAN, and a calculation can end in one that is up to 0.1 eV per atom above the lowest, with another gap and another ranking of the magnetic orders.", "The ground state's moments on uranium are the spins alone, without the orbital moments that spin–orbit coupling brings. The real moments on uranium, and their order, may be quite different, or they may vanish.", "r²SCAN puts the filled 5f levels of uranium too high and the empty ones too low, so the real gap may be much wider than r²SCAN's.", "r²SCAN+rVV10 can choose the wrong magnetic order, or give one to a crystal that really has none."], "caution": "Some of these results are doubtful; see the notes after them.", "values": {"electron_mass_mₑ": 2.8, "electron_masses_by_direction_mₑ": {"at 2° from a": 1.7, "along b": 2.2, "at 2° from the normal to the ab plane": "over 50"}, "electron_density_of_states_mass_mₑ": 2.3, "effective_density_of_conduction_states_at_300_K_per_cm3": 9e+19, "conduction_bottom_at": "zone-boundary point k = (0, 0.5, 0.5)", "distance_to_the_next_conduction_band_of_its_spin_eV": 0.16, "distance_to_the_conduction_bottom_of_the_other_spin_eV": 0.9, "hole_mass_mₑ": 3.0, "hole_masses_by_direction_mₑ": {"along b": 1.1, "at 6° from a": 15, "at 6° from the normal to the ab plane": "over 50"}, "hole_density_of_states_mass_mₑ": 3.1, "effective_density_of_valence_states_at_300_K_per_cm3": 1.3e+20, "valence_top_at": "Γ", "distance_to_the_next_valence_band_of_its_spin_eV": 0.31, "distance_to_the_valence_top_of_the_other_spin_eV": 1.45}, "structure": {"cell": {"a": 7.315, "b": 4.223, "c": 7.949, "beta": 107.68}, "sites": [["Rb", "1a", 0, 0, 0], ["Rb", "1e", 0.5, 0.5, 0], ["Sr", "1f", 0, 0.5, 0.5], ["U", "1g", 0.5, 0, 0.5], ["S", "2m", 0.262, 0, 0.6983], ["S", "2n", 0.2873, 0.5, 0.3044]], "relaxed_in": "r²SCAN+rVV10", "starting_structure": "a calculated one from the Alexandria database"}, "ground_state": {"method": "r²SCAN+rVV10", "program": "dft", "energy_above_hull_meV_per_atom": 0, "magnetic_order": "ferromagnetic", "kind_of_order_is_decided_in_this_method": false}, "notes_on_the_results": {"notes": ["Electrons, whose edge lies at the zone-boundary point k = (0, 0.5, 0.5): 1.70 mₑ at 2° from a, 2.19 along b and 54 at 2° from the normal to the ab plane, with a harmonic mean of 2.82. Their density-of-states mass, that of one band with both spins which would hold as many carriers as all their valleys do, is 2.34 mₑ. At the edge's own wavevector, the next band of its spin lies 0.26 eV higher. Among the states within 0.1 eV of the edge, that vertical distance falls to about 0.16 eV. The other spin's edge lies about 0.90 eV higher.", "Holes, whose edge lies at Γ: 1.08 mₑ along b, 14.7 at 6° from a and 85 at 6° from the normal to the ab plane, with a harmonic mean of 2.99. Their density-of-states mass, that of one band with both spins which would hold as many carriers as all their valleys do, is 3.06 mₑ. At the edge's own wavevector, the next band of its spin lies 0.40 eV lower. Among the states within 0.1 eV of the edge, that vertical distance falls to about 0.31 eV. The other spin's edge lies about 1.45 eV lower.", "The gap of these bands, 0.59 eV, is well under HSE06's, 2.57, so their edges may be other states than the real ones, or have other shapes.", "The remaining notes are on the crystal's structure and ground state.", "The magnetic order is undecided, since the lowest states are too close to rank with confidence."]}, "run_times": {"this_property": ["r²SCAN+rVV10 single point with band energies, 5 runs (8 atoms, 160 k-points, spin-polarised): from 11 s (bands at 301 k-points) to 43 s (bands at 320 k-points) on 16 vCPUs, summing to 2.1 min.", "BoltzTraP2, band interpolation and Boltzmann transport (8 atoms, 5 bands, 588 irreducible k-points): 8 s on 4 vCPUs (AMD EPYC).", "Together these used 35 vCPU-minutes."]}}